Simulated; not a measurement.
{"material": "a (100) superlattice of anatase TiO₂ and SnO₂, with 2 and 2 planes of cations in turn, stress-free", "wanted": "its permittivity, soft modes and gap, as a capacitor's dielectric", "series": ["a (hkl) superlattice of anatase TiO₂ and SnO₂, with 2 and 2 planes of cations in turn, stress-free: the layers' plane changes", "a (100) superlattice of anatase TiO₂ and SnO₂, stress-free: the number of planes of each changes", "a (100) superlattice of anatase TiO₂ and another oxide, with 2 and 2 planes of cations in turn, stress-free: that oxide changes"], "method": "Plane-wave PAW DFT in VASP 6.6.1 (a patched build, r10), at 0 K and without spin, in a neutral periodic cell, Ti₈Sn₈O₃₂. It has a cutoff of 600 eV, mostly the GW potentials, a correction for Pulay stress, and 4 k-points, moved a quarter of a step off Γ. The learned potential PET-MAD searched for distortions from 34 shaken starts, and PBEsol relaxed its lowest minimum. Each functional relaxed the atoms and the lattice itself, and went on downhill wherever a vibration at Γ was unstable, alone or with a strain, whose stiffness was taken from the learned potential. So only distortions with this cell's period were tried. Force constants are by central differences: along all 141 directions in PBEsol, and along the soft and polar ones (22 in r²SCAN+rVV10 and 22 in the LDA) in the others, with PBEsol's between the rest. Optical permittivities and Born charges are by perturbation theory, which VASP doesn't have for meta-GGAs. So each permittivity that is labelled r²SCAN+rVV10 has that functional's structure and forces, but PBEsol's optical part and Born charges on that structure. For fields of 1 MV/cm, the atoms are relaxed at fixed strain under the field's forces on their zero-field Born charges, with the symmetry that the field leaves. Gaps are on a finer mesh through Γ. A hybrid's is for the r²SCAN+rVV10 structure, as PBEsol's gap there plus the hybrid's change from it on a coarse mesh. The dielectric-dependent hybrid is PBE0 with its share of exact exchange set to 1 over PBEsol's mean optical permittivity there.", "definitions": "Permittivities are relative and at fixed strain, for one domain with classical ions at 0 K, and have no part from moving walls, hopping defects or carriers. a, b and c are the conventional axes of the ideal anatase structure, as this cell deforms them. Where it shears them, values along a, b and c are along the three perpendicular directions that lie nearest to them. A mean is a third of the trace. A numerical range is for every force constant being 0.1 eV/Å² stiffer or softer, and a permittivity is given as over a value where a direction that carries a dipole is too flat to resolve. The permittivity between two fields is the change in electric displacement over the change in field, each applied to the relaxed cell. An axis's soft mode is the lowest transverse vibration that gives at least a tenth of the ions' permittivity along it, or else the one that gives most. Where several give about a tenth, a slight change in the forces can change which that is. A negative frequency is an imaginary one. A polar distortion is one that allows a polarisation which the ions on their ideal sites wouldn't, and may be only a dopant's off-centring. Shifts are from the nearest ideal sites, less the anions' mean shift. Their polarisation has no part from the electrons, and includes that of the atoms that move around a dopant or vacancy, which isn't ferroelectricity. Space groups hold within 0.012 Å, and coordinations are Hoppe's effective ones. A cell's framework is the bonds of the cations on Ti's sites, up to 1.3 times each one's mean length. The cell counts as its phase while it keeps most of the ideal framework's bonds, gains few others, and keeps roughly its shape, so it may be tilted, distorted, or rebuilt around a dopant.", "known_errors": ["Against measurements, where the first method is judged by marks that were set beforehand. In these checks alone, a cell with any polar distortion counts as having a 1/ε of 0, since none of the measured crystals is ferroelectric.", "1/ε of rutile, anatase, SnO₂ and GeO₂ at room temperature, in r²SCAN+rVV10, PBEsol and the LDA: 7 values are off by a mean 27%, 31% and 21%, or with signs −23%, −31% and −19% (mark 20%). That misses.", "1/ε of rutile, titanates and BaZrO₃ under 50 K, in r²SCAN+rVV10, PBEsol and the LDA: 6 values are off by a mean 32%, 49% and 31%, or with signs −27%, −49% and −2.7% (mark 20%). That misses.", "1/ε between undoped oxides or their axes, in r²SCAN+rVV10, PBEsol and the LDA: 20 changes are off by 23%, 24% and 26% of their mean size (mark 50%); the sign is right in 20, 20 and 20 of 20 (mark 80%). That passes. Scored again afterwards, with each polar cell's own permittivity: 20 changes are off by 24%, 26% and 26% of their mean size; the sign is right in 20, 19 and 20 of 20.", "SrTiO₃'s permittivity between ±1 MV/cm at room temperature, from a fit that is probably extrapolated, and which of two directions in rutile a field lowers more, in r²SCAN+rVV10, PBEsol and the LDA: 1 value is off by 39%, 54% and 17%, or with signs 39%, 54% and 17% (mark 30%); the sign is right in 1, 1 and 1 of 1 (mark 100%). That misses.", "Undoped oxides' soft modes at room temperature, in r²SCAN+rVV10, PBEsol and the LDA: 11 values are off by a mean 17%, 27% and 15%, or with signs −14%, −27% and −9% (mark 15%). That misses.", "Undoped oxides' lattice constants at room temperature, in r²SCAN+rVV10, PBEsol and the LDA: 12 values are off by a mean 0.2%, 0.3% and 1.2%, or with signs −0.2%, −0.3% and −1.2% (mark 0.5%). That passes.", "Undoped oxides' optical permittivity, which for the first method is PBEsol's on its structure, in r²SCAN+rVV10, PBEsol and the LDA: 7 values are off by a mean 15%, 16% and 15%, or with signs 15%, 16% and 15% (mark 10%). That misses.", "Undoped oxides' gaps, mostly optical ones, in HSE06, the dielectric-dependent hybrid, r²SCAN+rVV10, PBEsol and the LDA: 18 values are off by a mean 8%, 6%, 29%, 42% and 40%, or with signs −2.6%, 3.0%, −29%, −42% and −40% (mark 10%); 11 changes are off by 38%, 20%, 38%, 48% and 43% of their mean size (mark 50%); the sign is right in 10, 11, 10, 9 and 10 of 11 (mark 80%). That passes.", "No superlattice has a check against measurements.", "A ferroelectric cell's permittivity is that of one frozen domain. So a dopant or strain that makes it more polar can lower it here, and yet raise it at room temperature, by bringing the Curie point nearer. No such permittivity has a check against measurements.", "A finer k-mesh moved a soft mode's force constant by up to 0.1 eV/Å² in rutile, anatase and SrTiO₃, which is about 3% of a permittivity of 100, and 30% of one of 1,000. Equivalent axes can differ by as much. Four cases were repeated whole on finer meshes, which moved their gaps by under 1%.", "In the first 63 repeats in Quantum ESPRESSO, with other potentials, PBEsol's 1/ε differed by a median 3%. Soft crystals differed more: KTaO₃'s permittivity was about 330 here and 2,500 there, and BaO's 109 and 75.", "The learned potential slightly favours polar forms. Of the first 135 cells that were searched again from another seed, two ended lower, by 1 and 4 meV per formula unit. "], "static_permittivity_normal_to_the_layers": {"r²SCAN+rVV10": 17.8, "PBEsol": 18.9, "LDA": 17.6}, "static_permittivity_along_a_b_c": {"r²SCAN+rVV10": [17.8, 54.7, 17.2], "PBEsol": [18.9, 70.4, 17.7], "LDA": [17.6, 47.2, 16.6]}, "mean_static_permittivity": {"r²SCAN+rVV10": 29.9, "PBEsol": 35.7, "LDA": 27.1}, "optical_permittivity_along_a_b_c": {"PBEsol on the r²SCAN+rVV10 structure": [5.07, 5.01, 5.07], "PBEsol": [5.08, 4.99, 5.08], "LDA": [5.03, 4.98, 5.05]}, "normal to the layers": {"static_permittivity's_numerical_range": {"r²SCAN+rVV10": [17.6, 17.9], "PBEsol": [18.8, 19.1], "LDA": [17.5, 17.7]}, "permittivity_between_fields_of_±1_MV_per_cm": {"r²SCAN+rVV10": 17.7, "PBEsol": 18.9, "LDA": 17.5}, "polarisation_gained_in_each_field_uC_per_cm2": {"r²SCAN+rVV10": [1.48, 1.48], "PBEsol": [1.59, 1.59], "LDA": [1.46, 1.46]}, "energy_stored_in_each_field_J_per_cm3": {"r²SCAN+rVV10": [0.74, 0.74], "PBEsol": [0.79, 0.79], "LDA": [0.73, 0.73]}}, "soft_mode_along_a_b_c_per_cm": {"r²SCAN+rVV10": [262, 86, 293], "PBEsol": [245, 80, 281], "LDA": [250, 86, 303]}, "its_share_of_the_ions'_permittivity": {"r²SCAN+rVV10": [0.46, 0.29, 0.51], "PBEsol": [0.45, 0.36, 0.5], "LDA": [0.44, 0.21, 0.5]}, "the_cell's_lowest_and_highest_optical_vibration_per_cm": {"PBEsol": [42, 794]}, "gap_eV": {"r²SCAN+rVV10": 3.43, "PBEsol": 3.05, "LDA": 3.08, "HSE06": 4.67, "dielectric-dependent hybrid": 4.92}, "dielectric-dependent_hybrid's_share_of_exact_exchange": 0.198, "space_group": {"r²SCAN+rVV10": "Pmna", "PBEsol": "Pmna", "LDA": "Pmna"}, "a_b_c_A": {"r²SCAN+rVV10": [3.85, 3.915, 9.933], "PBEsol": [3.85, 3.922, 9.995], "LDA": [3.821, 3.885, 9.918]}, "angles_deg": {"r²SCAN+rVV10": [90.0, 90.0, 90.0], "PBEsol": [90.0, 90.0, 90.0], "LDA": [90.0, 90.0, 90.0]}, "volume_per_formula_unit_A3": {"r²SCAN+rVV10": 37.42, "PBEsol": 37.73, "LDA": 36.81}, "mean_polar_shift_of_Ti_along_a_b_c_A": {"r²SCAN+rVV10": [0.0, 0.0, 0.0], "PBEsol": [0.0, 0.0, 0.0], "LDA": [0.0, 0.0, 0.0]}, "what_explains_them_in_r²SCAN+rVV10": {"by_element": {"Ti": {"mean_bond_A": 1.961, "shortest_bond_A": 1.867, "coordination": 5.7, "largest_shift_A": 0.1, "mean_PBEsol_born_charge_along_a_b_c_e": [5.12, 5.82, 5.41]}, "Sn": {"mean_bond_A": 2.037, "shortest_bond_A": 2.01, "coordination": 6.0, "largest_shift_A": 0.03, "mean_PBEsol_born_charge_along_a_b_c_e": [4.98, 4.18, 4.17]}, "O": {"largest_shift_A": 0.09, "mean_PBEsol_born_charge_along_a_b_c_e": [-2.52, -2.5, -2.39]}}, "framework's_bonds": {"ideal": 96, "lost": 0, "new": 0}, "valence_edge": {"over_the_mean_potential_at_the_oxygen_cores_eV": 122.14, "elements'_shares": {"O": 0.96}}, "conduction_edge": {"over_the_mean_potential_at_the_oxygen_cores_eV": 125.57, "elements'_shares": {"Ti": 0.86, "O": 0.13}}}, "changes": {"from": "anatase TiO₂, stress-free", "1000 over the mean static permittivity": {"r²SCAN+rVV10": 12.5, "PBEsol": 8.7, "LDA": 14.5, "methods_agree_on_the_sign": "yes"}, "the gap, in eV": {"r²SCAN+rVV10": 0.88, "PBEsol": 0.91, "LDA": 0.97, "HSE06": 0.98, "dielectric-dependent hybrid": 1.42, "methods_agree_on_the_sign": "yes"}}, "r²SCAN+rVV10_structure": {"cell_A": [[7.699, 0.0, 0.0], [0.0, 7.829, 0.0], [0.0, 0.0, 9.933]], "fractional_positions": {"Ti": "0.0080 0.0000 0.0078; 0.2420 0.2500 0.5078; 0.0080 0.2500 0.2422; 0.2420 0.0000 0.7422; 0.0080 0.5000 0.0078; 0.2420 0.7500 0.5078; 0.0080 0.7500 0.2422; 0.2420 0.5000 0.7422", "Sn": "0.4976 0.0000 0.9976; 0.7524 0.2500 0.4976; 0.4976 0.2500 0.2524; 0.7524 0.0000 0.7524; 0.4976 0.5000 0.9976; 0.7524 0.7500 0.4976; 0.4976 0.7500 0.2524; 0.7524 0.5000 0.7524", "O": "0.0052 0.0000 0.2021; 0.2448 0.2500 0.7021; 0.0098 0.2500 0.4536; 0.2402 0.0000 0.9536; 0.2448 0.0000 0.5479; 0.0052 0.2500 0.0479; 0.2402 0.2500 0.2964; 0.0098 0.0000 0.7964; 0.0052 0.5000 0.2021; 0.2448 0.7500 0.7021; 0.0098 0.7500 0.4536; 0.2402 0.5000 0.9536; 0.2448 0.5000 0.5479; 0.0052 0.7500 0.0479; 0.2402 0.7500 0.2964; 0.0098 0.5000 0.7964; 0.4974 0.0000 0.2065; 0.7526 0.2500 0.7065; 0.4897 0.2500 0.4589; 0.7603 0.0000 0.9589; 0.7526 0.0000 0.5435; 0.4974 0.2500 0.0435; 0.7603 0.2500 0.2911; 0.4897 0.0000 0.7911; 0.4974 0.5000 0.2065; 0.7526 0.7500 0.7065; 0.4897 0.7500 0.4589; 0.7603 0.5000 0.9589; 0.7526 0.5000 0.5435; 0.4974 0.7500 0.0435; 0.7603 0.7500 0.2911; 0.4897 0.5000 0.7911"}}, "run_times": ["a search with the learned potential PET-MAD, 3 runs (24 to 48 atoms): 56 to 119 s each on 16 vCPUs (AMD EPYC, Intel Xeon).", "PBEsol relaxation in VASP, 2 runs (48 atoms): 303 to 550 s each on 32 vCPUs (AMD EPYC).", "PBEsol forces on displaced atoms in VASP, 2 runs (48 atoms): 2,033 to 2,898 s each on 32 vCPUs (AMD EPYC).", "r²SCAN+rVV10 relaxation in VASP, 2 runs (48 atoms): 1,353 to 2,083 s each on 32 vCPUs (AMD EPYC, Intel Xeon).", "PBEsol permittivity and Born charges by perturbation theory in VASP, 2 runs (48 atoms): 3,212 to 3,896 s each on 32 vCPUs (AMD EPYC, Intel Xeon).", "r²SCAN+rVV10 forces on displaced atoms in VASP, 2 runs (48 atoms): 1,749 to 2,125 s each on 32 vCPUs (AMD EPYC, Intel Xeon).", "r²SCAN+rVV10 relaxation under constant forces in VASP (48 atoms): 1,112 s on 32 vCPUs (AMD EPYC).", "r²SCAN+rVV10 levels on a fine mesh in VASP (48 atoms): 1,386 s on 32 vCPUs (AMD EPYC).", "PBEsol relaxation under constant forces in VASP (48 atoms): 394 s on 32 vCPUs (Intel Xeon).", "PBEsol levels on a fine mesh in VASP, 2 runs (48 atoms): 1,384 to 1,387 s each on 32 vCPUs (AMD EPYC).", "LDA relaxation in VASP (48 atoms): 541 s on 32 vCPUs (AMD EPYC).", "LDA forces on displaced atoms in VASP (48 atoms): 1,316 s on 32 vCPUs (Intel Xeon).", "LDA permittivity and Born charges by perturbation theory in VASP (48 atoms): 3,795 s on 32 vCPUs (AMD EPYC).", "LDA relaxation under constant forces in VASP (48 atoms): 620 s on 32 vCPUs (AMD EPYC).", "LDA levels on a fine mesh in VASP (48 atoms): 1,097 s on 32 vCPUs (AMD EPYC).", "HSE06 single point in VASP, 3 runs (24 to 48 atoms): 485 to 1,571 s each on 32 vCPUs (AMD EPYC, Intel Xeon).", "dielectric-dependent hybrid single point in VASP (48 atoms): 2,295 s on 32 vCPUs (AMD EPYC).", "PBEsol relaxation in VASP, 4 runs (24 atoms): 154 to 585 s each on 16 vCPUs (AMD EPYC, Intel Xeon).", "PBEsol forces on displaced atoms in VASP, 2 runs (24 atoms): 558 to 758 s each on 16 vCPUs (AMD EPYC).", "r²SCAN+rVV10 relaxation in VASP, 3 runs (24 atoms): 640 to 1,258 s each on 16 vCPUs (AMD EPYC, Intel Xeon).", "PBEsol permittivity and Born charges by perturbation theory in VASP, 2 runs (24 atoms): 895 to 1,533 s each on 16 vCPUs (AMD EPYC).", "r²SCAN+rVV10 forces on displaced atoms in VASP, 3 runs (24 atoms): 772 to 898 s each on 16 vCPUs (AMD EPYC, Intel Xeon).", "LDA relaxation in VASP, 2 runs (24 atoms): 190 to 320 s each on 16 vCPUs (AMD EPYC, Intel Xeon).", "LDA forces on displaced atoms in VASP, 2 runs (24 atoms): 302 to 532 s each on 16 vCPUs (AMD EPYC).", "PBEsol levels on a fine mesh in VASP, 2 runs (24 atoms): 229 to 258 s each on 16 vCPUs (AMD EPYC, Intel Xeon)."]}